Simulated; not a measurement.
{"formula": "CaCl3F12", "space_group": "R3c", "property": "magnetic ground state among collinear orders", "method": {"name": "r²SCAN", "program": "dft", "known_error": "On oxides and halides that come out as metals without a U in our tests, it told rightly whether a magnet has a net moment or is an antiferromagnet in 25 of 44, and gave moments to 32 of 38 that have no magnetic order. Its competing phases and elements may have used any of our builds. Put on one zero, their energies agreed within 0.13 meV per atom in nine of ten, but about one magnetic run in fifty ended in another state."}, "notes": ["The moments are spins alone, and a site's is that within a sphere whose radius is about 0.4 of its atom's shortest bond.", "A label such as F1 counts that element's sites, in the structure's order.", "Without a U, r²SCAN can turn an insulating oxide or halide with moments into a metal.", "r²SCAN can give a metal moments that are too large, or that the real one lacks, and can choose the wrong order."], "caution": "Some of these results are doubtful; see the notes after them.", "values": {"magnetic_order": "ferromagnetic", "kind_of_order_is_decided_in_this_method": false, "net_moment_μB_per_formula_unit": 1.0, "magnetisation_T": 0.042, "site_moments_μB": {"Cl": 0.08, "F1": 0.04, "F2": 0.04, "F3": 0.05, "F4": 0.04}, "spin_polarisation_at_fermi_level_percent": -100, "whole_band_gap_of_the_insulating_spin_eV": 4.7, "list_of_orders": [{"order": "parallel spins", "energy_meV_per_magnetic_atom": 0}, {"order": "weak moments", "energy_meV_per_magnetic_atom": 0.5}, {"order": "no moments", "energy_meV_per_magnetic_atom": 6.4}]}, "structure": {"cell": {"a": 10.776, "c": 16.385}, "sites": [["Ca", "6a", 0, 0, 0], ["Cl", "18b", 0.0056, 0.328, 0.2513], ["F", "18b", 0.0402, 0.5152, 0.9147], ["F", "18b", 0.0538, 0.1934, 0.577], ["F", "18b", 0.1812, 0.4002, 0.9243], ["F", "18b", 0.1819, 0.4786, 0.5893]], "relaxed_in": "r²SCAN", "starting_structure": "a calculated one from the Alexandria database"}, "ground_state": {"method": "r²SCAN", "program": "dft", "energy_above_hull_meV_per_atom": 79}, "notes_on_the_results": {"notes": ["By their coarse meshes of k-points, the list's energies can be several meV off.", "The polarisation is averaged over about 0.1 eV, and is negative since it favours the minority spin.", "The magnetic order is undecided, since the lowest states are too close to rank with confidence. One of them has a net moment of 0.3 μB per formula unit, and the values are for another.", "No state is clearly lower than this one, of those found from eight collinear starts. The list's distances and energies, per magnetic atom, are from rougher runs with fewer k-points, on the structure relaxed from parallel spins. With the full k-points, and relaxed only where that promised a gain, the best other state, which has no moments, lies 6.4 meV per magnetic atom higher. One rougher run, whose opposed spins are slight within the atomic spheres, ended 1.0 meV per magnetic atom above parallel spins, and isn't counted among the other states. So parallel spins may lead by less or not at all. The atoms that count as magnetic here are all of the Cl and 3/4 of the F.", "The ground state's Fermi level lies less than 0.1 eV below a gap of about 4.3 eV, with 2 holes between them for every 32 atoms. It is a half-metal, with its gap in the majority spin."]}}